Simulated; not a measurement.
{"formula": "BaIrP", "space_group": "P2_13", "property": "Seebeck coefficient against doping and temperature", "of": {"carriers": "electrons"}, "method": {"name": "Boltzmann equation at a constant relaxation time, on r²SCAN's bands with spin–orbit coupling", "program": "The DFT code and BoltzTraP2 26.3.1", "known_error": "In our tests on six undoped semimetals at 300 K, it had the wrong sign in four, and missed the measured coefficients by 9 to 177 μV/K. In later tests with the DFT code on ScAs and WSi₂, whose bands overlap by over 1 eV, it had the right signs, and missed their small coefficients by up to 7 μV/K. Our only test on a doped crystal whose bands overlap by over 0.1 eV in r²SCAN was Cu₃SbSe₄, which is really a semiconductor, and there it missed measured coefficients by up to 340 μV/K."}, "notes": ["BoltzTraP2 interpolated the bands from 575 k-points that symmetry leaves distinct, and misses further points near the edges by about 4 meV.", "Each mass is that of one parabolic band with as many electrons and the same conductivity or Seebeck coefficient. Those are of the electrons alone, and count the undoped crystal's own among them.", "While one sign of carrier conducts, the coefficient depends on how the relaxation time changes with energy, and not on its length. The second set of values has scattering in proportion to the density of states, which in doped crystals missed measurements by more, nearly always falling short, and sometimes had the wrong sign. Among undoped semimetals it had the measured sign in CoSi, NbP, NbAs, TaAs and ScAs, but on r²SCAN's bands not in Fe₂VAl.", "Doping only moves the Fermi level in the static crystal's bands, which is crude at 10²¹ per cm³. Phonon drag and polarons are left out, and whether the crystal can be so doped or so heated isn't calculated.", "The remaining notes are on the crystal's structure and ground state.", "A real form can lie above another if it is made at high pressure or temperature. DFT can also misrank two forms, as r²SCAN puts rutile above anatase, and hcp Co above bcc."], "caution": "Some of these results are doubtful; see the notes after them.", "structure": {"cell": {"a": 6.501}, "sites": [["Ba", "4a", 0.1203, 0.1203, 0.1203], ["Ir", "4a", 0.8475, 0.8475, 0.8475], ["P", "4a", 0.4029, 0.4029, 0.4029]], "relaxed_in": "r²SCAN", "starting_structure": "a calculated one from the Materials Project"}, "values": {"net_doping_per_cm3": [1e+18, 1e+19, 1e+20, 1e+21], "seebeck_coefficient_microvolt_per_K": {"300 K": [-1, -1, -1, -1], "600 K": [1, 1, 0, -2], "900 K": [3, 3, 2, -3]}, "seebeck_coefficient_with_scattering_by_density_of_states_microvolt_per_K": {"300 K": [-27, -27, -27, -18], "600 K": [-36, -36, -36, -35], "900 K": [-45, -45, -45, -45]}, "conductivity_over_relaxation_time_1e18_per_ohm_m_s": {"300 K": [98, 98, 98, 99], "600 K": [99, 99, 99, 99], "900 K": [100, 100, 100, 100]}, "undoped_seebeck_coefficient_microvolt_per_K": {"300 K": -1, "600 K": 1, "900 K": 3}, "undoped_seebeck_coefficient_with_scattering_by_density_of_states_microvolt_per_K": {"300 K": -27, "600 K": -36, "900 K": -45}, "undoped_conductivity_over_relaxation_time_1e18_per_ohm_m_s": {"300 K": 98, "600 K": 99, "900 K": 100}, "undoped_carriers_of_each_sign_per_cm3": {"300 K": 1.2e+21, "600 K": 1.2e+21, "900 K": 1.3e+21}, "fermi_level_above_the_conduction_band_bottom_eV": {"300 K": [0.22, 0.22, 0.23, 0.31], "600 K": [0.23, 0.23, 0.24, 0.32], "900 K": [0.24, 0.24, 0.25, 0.33]}, "conductivity_mass_in_electron_masses": {"300 K": [0.86, 0.86, 0.85, 0.8], "600 K": [0.83, 0.83, 0.83, 0.8], "900 K": [0.81, 0.81, 0.81, 0.8]}, "seebeck_mass_in_electron_masses": {"300 K": [1.7, 1.7, 1.7, 1.3], "600 K": [1.5, 1.5, 1.5, 1.2], "900 K": [1.3, 1.3, 1.3, 1.1]}, "highest_power_factor_over_relaxation_time_1e10_W_per_m_K2_s": {"300 K": 0.018, "600 K": 0.05, "900 K": 0.082}, "doping_at_that_power_factor_per_cm3": {"300 K": 1e+20, "600 K": 1e+21, "900 K": 1e+21}, "seebeck_coefficient_at_that_power_factor_microvolt_per_K": {"300 K": -1, "600 K": -2, "900 K": -3}, "overlap_of_these_bands_eV": 0.71}, "ground_state": {"method": "r²SCAN", "program": "dft", "energy_above_hull_meV_per_atom": 19, "magnetic_order": "none"}, "notes_on_the_results": {"notes": ["The undoped crystal's own electrons and holes change the coefficient by 10 μV/K or more up to 10²¹ per cm³ at 300 K, up to 10²¹ at 600 K and up to 10²¹ at 900 K, and the second set's often at heavier doping and lower temperature too. Those values, of which some even have their sign reversed, hang on the overlap, and on giving electrons and holes the same relaxation time. r²SCAN can close a real gap. HSE06 gives these bands no gap.", "The bands have an overlap of 0.71 eV, against an overlap of 0.62 eV without spin–orbit coupling. A narrow gap or an overlap can change much with the method, and these results with it.", "Within 0.3 eV of their bottom, the conduction bands have minima at a point near k = (0.27, 0, 0.15) (12 valleys, with one spin) and at a point near k = (0.22, 0, 0.18) (12 valleys, with one spin, 0.12 eV higher). Here k is in the reciprocal axes of the conventional cell. Valleys with a barrier of under 15 meV between them count as one. Where the coupling parts the spins, a valley that is named for a point may lie beside it.", "If the real crystal has a gap, even HSE06 may leave it too narrow or closed, since the structure was relaxed without one, which can move the bonds that set it.", "The undoped values hang on the overlap, and the coefficient above all on the assumption that electrons and holes have the same relaxation time. At 600 and 900 K the two sets disagree even in its sign, so the bands alone don't settle it.", "The highest power factor is sought among the dopings of 10¹⁷ to 10²¹ per cm³ that give the coefficient the carriers' own sign, and leave the Fermi level within 0.5 eV of the overlap. At 600 and 900 K it is still rising at one of those limits. At 300, 600 and 900 K its coefficient is under 100 μV/K in size, so the carriers' own conduction of heat would leave a poor thermoelectric.", "The remaining notes are on the crystal's structure and ground state.", "The crystal lies 19 meV per atom above another structure of this formula, one built by analogy with a form of BaPdP, in space group Cmce."]}, "run_times": {"this_property": ["r²SCAN+SOC single point with band energies, 4 runs (12 atoms, 250 k-points): from 32 s (bands at 15 k-points) to 2.4 min (bands at 252 k-points) on 16 vCPUs (AMD EPYC), summing to 6.4 min.", "BoltzTraP2, band interpolation and Boltzmann transport (12 atoms, 22 bands, 575 irreducible k-points): 11 s on 4 vCPUs (Intel Xeon).", "BoltzTraP2, band interpolation and search for valleys (12 atoms, 22 bands, 575 irreducible k-points): 8 s on 4 vCPUs (Intel Xeon).", "Together these used 1.7 vCPU-hours."]}}